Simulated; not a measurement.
{"formula": "Ca3Pa2PuP6", "space_group": "C2/m", "property": "band gap", "method": {"name": "HSE06, without phonons or spin–orbit coupling", "program": "dft", "known_error": "In our tests HSE06 closed several narrow gaps, of up to 0.3 eV, and an optical one of 0.75 eV. A zero can also be false where the real crystal has a lower symmetry."}, "notes": ["The run keeps the crystal's symmetry, so it could miss a gap that needs orbitals or charges to order.", "The remaining notes are on the crystal's structure and ground state.", "Few compounds of Pa have been made, so a missing competing phase is likelier than usual.", "A partly filled 5f shell has several states in r²SCAN, and a calculation can end in one that is up to 0.1 eV per atom above the lowest, with another gap and another ranking of the magnetic orders. In our tests, r²SCAN's volumes for metals with moments on plutonium ran from 6% too small to 10% too large.", "The ground state's moments on plutonium are the spins alone, without the orbital moments that spin–orbit coupling brings. The real moments on plutonium, and their order, may be quite different, and in many such metals they vanish.", "DFT can miss strong correlation in the 5f bands of protactinium and plutonium, so the real states at the Fermi level may be quite different.", "r²SCAN can give a metal moments that are too large, or that the real one lacks, and can choose the wrong order."], "structure": {"cell": {"a": 7.075, "b": 12.26, "c": 7.051, "beta": 109.58}, "sites": [["Ca", "2a", 0, 0, 0], ["Ca", "4g", 0, 0.3353, 0], ["Pa", "4h", 0, 0.167, 0.5], ["Pu", "2d", 0, 0.5, 0.5], ["P", "4i", 0.2337, 0, 0.7317], ["P", "8j", 0.2484, 0.3284, 0.7307]], "relaxed_in": "r²SCAN", "starting_structure": "a calculated one from the Alexandria database"}, "values": {"band_gap_eV": 0.0}, "ground_state": {"method": "r²SCAN", "program": "dft", "energy_above_hull_meV_per_atom": 18, "band_gap_eV": 0.0, "band_gap_with_spin_orbit_eV": 0.0, "magnetic_order": "ferromagnetic"}, "notes_on_the_results": {"notes": ["Neither spin has a gap at the Fermi level in HSE06."]}, "run_times": {"this_property": ["HSE06 single point with band energies (12 atoms, 4×4×4 k-mesh, bands at 6 k-points, spin-polarised): 17 min on 16 vCPUs (Intel Xeon).", "HSE06 single point with band energies (12 atoms, 4×4×4 k-mesh, bands at 6 k-points, spin-polarised): 7.5 min on 32 vCPUs (Intel Xeon).", "PBEsol+U single point, 3 runs (12 atoms, 8 k-points, spin-polarised): 15 to 68 s each on 4 vCPUs (Intel Xeon), summing to 1.9 min.", "PBEsol+U search for the lowest filling of the orbitals (12 atoms, 8 k-points, spin-polarised, light settings): 26 s on 4 vCPUs (Intel Xeon).", "Together these used 8.8 vCPU-hours."]}}